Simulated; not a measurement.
{"formula": "Sr6NiIn2", "space_group": "P2_1/c", "property": "orbital make-up of the electronic states", "method": {"name": "r²SCAN, with Löwdin's projections of the states", "program": "our DFT code", "known_error": "In our tests on 61 crystals, our DFT code and VASP agreed within 0.05 eV on a centre and 1 point on a share nine times in ten, but another choice of orbitals often changes a share by 10 to 60% of itself, and typically moves a centre by 0.1 eV, or by 0.3 for an early metal's d and 0.7 for a metal's p."}, "notes": ["Our DFT code projects the states on free atoms' orbitals, made orthogonal by Löwdin's method, and our own script averages over energy, so counts and shares are approximate."], "caution": "Some of these results are doubtful; see the notes after them.", "values": {"filled_shells": null, "shares_at_the_fermi_level_percent": null}, "structure": {"cell": {"a": 7.334, "b": 10.444, "c": 10.788, "beta": 121.72}, "sites": [["Sr", "4e", 0.1747, 0.0424, 0.3102], ["Sr", "4e", 0.2024, 0.7405, 0.0685], ["Sr", "4e", 0.3644, 0.1301, 0.036], ["Ni", "2a", 0, 0, 0], ["In", "4e", 0.2992, 0.0906, 0.6874]], "relaxed_in": "r²SCAN", "starting_structure": "a calculated one from the Alexandria database"}, "ground_state": {"method": "r²SCAN", "program": "our DFT code", "energy_above_hull_meV_per_atom": 115, "magnetic_order": "ferromagnetic", "kind_of_order_is_decided_in_this_method": false}, "notes_on_the_results": {"notes": ["A run for this analysis departs from the ground state's: a moment differs by 0.26 μB. So one of the two isn't converged, or they are in different states. For that reason its figures, which follow, don't count as the crystal's values. Filled states per atom, of the shells that this analysis covers, with their centre, and in brackets their mean energies around the 10% and the 90% mark: Ni 3d, 9.3 electrons at −1.41 eV (−1.56 to −1.18); In 5s, 1.7 electrons at −5.04 eV (−5.52 to −2.99); In 5p, 3.4 electrons at −0.94 eV (−2.00 to −0.21). Energies are from the Fermi level, and states are counted down to −12 eV, or −17 for In 5s and In 5p. A shell may have gaps between its marks, and a little weight in a distant band can pull either one far out.", "A run for this analysis departs from the ground state's: a moment differs by 0.26 μB. So one of the two isn't converged, or they are in different states. For that reason its figures, which follow, don't count as the crystal's values. States at the Fermi level, per eV and per atom of each element: Sr 4d 0.462, Ni 3d 0.178, In 5s 0.018 and In 5p 0.830. So the states there are 51% Sr 4d, 3% Ni 3d, 1% In 5s, 30% In 5p and 15% in other orbitals. The d shell of Sr is wide enough to take in part of its neighbours' states, so its share can be too high. All the states, of both spins, per eV and atom: 0.606 at the Fermi level. Below it they average 0.696 over 0.3 eV and 1.217 over 1.5 eV, and above it 0.681 and 0.867. Within 1.5 eV of the Fermi level, and averaged over about 0.1 eV, that density is highest (3.83) at −1.45 eV, and stays above half of that from −1.58 to −1.27 eV, which reaches beyond those 1.5 eV. It is lowest (0.60) at +0.10 eV.", "The remaining notes are on the crystal's structure and ground state.", "The magnetic order is undecided, since no order with opposed spins was tried. DFT often gives a metal weak moments that the real one lacks, so this one's may not be real."]}, "run_times": {"this_property": ["Our DFT code, r²SCAN single point with density of states, 8 runs (18 atoms, 441-point k-mesh for the density of states, spin-polarised): from 4.7 min (80 k-points) to 15 min (240 k-points) on 16 vCPUs, summing to 83 min.", "Of these, the runs added for the analysis of the shells (methods run: r²SCAN) used 9.7 vCPU-hours.", "Of these, the runs added for the analysis of the Fermi level (methods run: r²SCAN) used 12 vCPU-hours.", "A calculation may also rest on runs that weren't added for it."]}}